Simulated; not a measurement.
{"formula": "ZnCr2O4", "space_group": "Fd-3m", "property": "the thermal expansion, the Grüneisen parameter, and the volume and bulk modulus when warm", "method": {"name": "quasi-harmonic phonons, starting from the crystal as relaxed in r²SCAN+U (U = 1 eV on Cr)", "program": "The DFT code; the learned potential PET-OMat", "settings": {"functional": "r2SCAN+U", "axes": false}, "run_in": "r²SCAN+U", "by_quantity": ["bulk modulus: r²SCAN+U, Reuss's bound at 300 K", "Grüneisen parameter, linear thermal expansion: r²SCAN+U, quasi-harmonic to first order, at 300 K", "heat capacity: r²SCAN+U, quasi-harmonic to first order, at constant pressure, with the electrons' part, if any, at 300 K", "mean linear thermal expansion: r²SCAN+U, quasi-harmonic to first order"], "in_general": "Phonons at a few wavevectors are calculated with the crystal pulled and pushed, after relaxing it in the chosen functional. Grüneisen's relation gives the expansion, at the volume of 0 K. Further anharmonicity and magnetic disorder are left out. For 50 simple crystals at 300 K, PBEsol and r²SCAN were typically 5–10% off measurement, and one time in ten a quarter off (Adachi, 2009; Corruccini and Gniewek, 1961; others). The DFT code gives the forces and stresses. Our own scripts take the compliance and the phonons by finite differences, and sum over the modes. Learned potentials, on structures that they relaxed, usually guide the choice of wavevectors and swelling.", "caveats": ["Learned potentials only chose its wavevectors and screened its stability.", "This first-order formula was chosen here over the full quasi-harmonic one because it matched measured expansions better, and this crystal may have been among those compared."]}, "values": {"mean_linear_thermal_expansion_at_300_K_by_r²SCAN+U_in_10⁻⁶/K": 5.0, "mean_linear_thermal_expansion_from_300_to_1000_K_by_r²SCAN+U_in_10⁻⁶/K": 6.6, "mean_Grüneisen_parameter_at_300_K_by_r²SCAN+U": 1.0, "thermal_pressure_coefficient_at_300_K_by_r²SCAN+U_in_MPa/K": 2.9, "Reuss_bulk_modulus_at_300_K_by_r²SCAN+U_in_GPa": "192.4 (and 199.2 at 0 K without vibrations)", "heat_capacity_at_constant_pressure_at_300_K_by_r²SCAN+U_in_J/(K·mol_of_atoms)": 18.2, "volume_at_300_K_with_vibrations_by_r²SCAN+U_in_Å³_per_atom": "10.42 (and 10.32 without them)", "mean_linear_thermal_expansion_at_300_K_in_the_full_quasi-harmonic_approximation_by_r²SCAN+U_in_10⁻⁶/K": 5.1, "share_of_the_positive_part_of_the_expansion_at_300_K_that_modes_with_a_negative_Grüneisen_parameter_cancel_by_r²SCAN+U_in_%": 4}, "structure": {"origin_choice": 2, "cell": {"a": 8.33}, "sites": [["Zn", "8a", 0.125, 0.125, 0.125], ["Cr", "16d", 0.5, 0.5, 0.5], ["O", "32e", 0.2611, 0.2611, 0.2611]], "relaxed_in": "r²SCAN+U (U = 1 eV on Cr)", "starting_structure": "a measured one from the Crystallography Open Database"}, "notes_on_the_results": {"notes": ["Thermal expansion, quasi-harmonic to first order, in the DFT code with r²SCAN+U. The phonons are frozen waves at one special wavevector, in a supercell of 28 atoms, with the crystal pulled and pushed by up to 0.8%. The wavevectors were chosen by the learned potential PET-OMat, which gives 6.1 × 10⁻⁶/K for the mean coefficient, on a structure that the potential relaxed and DFT didn't. In our tests such a set typically missed a denser one's mean coefficient by 1%, and one time in ten by 4%.", "At 300 K the mean linear coefficient is 5.0 × 10⁻⁶/K. The mean coefficient is 0.9 at 100 K, 3.3 at 200 K, 5.9 at 400 K, 6.4 at 500 K, 6.9 at 700 K, 7.2 at 1000 K and 7.3 at 1300 K, and averages 6.6 from 300 to 1000 K. The modes and the stiffness are kept as at 0 K, so a real crystal's coefficient usually rises further when hot.", "At 300 K the coefficient is the mean Grüneisen parameter, 1.00, times the heat capacity, 2.90 J/(K cm³), over three times the bulk modulus, 193.9 GPa by Reuss's bound, all at the volume that zero-point motion gives at 0 K. The first two multiply to the thermal pressure coefficient, by which the pressure rises at fixed volume: 2.90 MPa/K. The full quasi-harmonic approximation, which lets the crystal soften as it swells and here, as a simplification, takes each frequency as a straight line in the strain, gives 5.1 × 10⁻⁶/K, and in insulators tends to overshoot.", "The lowest third of the modes, at 206 cm⁻¹ on average and with 45% of their kinetic energy on Cr, have a Grüneisen parameter of 0.58, and add 1.2 × 10⁻⁶/K to the mean coefficient. For the middle third (420 cm⁻¹, 69% on O) those are 1.18 and 1.9, and for the highest (579 cm⁻¹, 87% on O) 1.47 and 1.8. In our test, a finer set of wavevectors typically moved such a parameter by under 0.1, but by up to 0.4, and a frequency by up to 6%. Modes with a negative Grüneisen parameter cancel 4% of what the rest adds.", "Zero-point motion changes the static crystal's volume by +0.74%, and warming to 300 K by a further +0.20%, which makes 10.42 Å³ per atom. That takes the bulk modulus from the static crystal's 199.2 GPa to 192.4. The heat capacity at 300 K is 18.1 J/(K·mol of atoms) at constant volume, and 18.2 at constant pressure.", "The calculated modes' frequencies follow, in cm⁻¹ at the volume of 0 K, with each one's Grüneisen parameter under an even pressure in brackets. At X: 124 (−0.46), 135 (0.06), 151 (−0.59), 152 (−0.45), 173 (1.12), 2 × 177 (1.29), 182 (1.40), 2 × 262 (0.58), 270 (0.28), 2 × 274 (0.80), 278 (1.56), 283 (1.56), 299 (0.55), 2 × 355 (0.45), 436 (1.59), 440 (1.58), 2 × 453 (1.29), 2 × 459 (1.29), 2 × 463 (1.36), 482 (1.30), 483 (1.50), 484 (1.29), 490 (1.52), 546 (2.01), 555 (2.00), 565 (0.99), 2 × 569 (1.48), 575 (1.07), 584 (1.65), 598 (1.58), 2 × 638 (1.27), 2 × 649 (1.44).", "In DFT the crystal is stable at the wavevectors that were calculated, near the volume that zero-point motion gives it, and hasn't been tested elsewhere. It is stable throughout the zone in the learned potential PET-OMat, on a structure that the potential relaxed and DFT didn't. Left out are defects, melting and other changes of phase, and any anharmonicity beyond the modes' shift with strain. The spins keep their order at 0 K, so what its loss does to the volume, which makes Invar and other magnets shrink, is left out too."], "on_the_method": {"caveats": ["The wavevectors were chosen by the learned potential PET-OMat, which gives 6.1 × 10⁻⁶/K for the mean coefficient, on a structure that the potential relaxed and DFT didn't. In our tests such a set typically missed a denser one's mean coefficient by 1%, and one time in ten by 4%.", "For the middle third (420 cm⁻¹, 69% on O) those are 1.18 and 1.9, and for the highest (579 cm⁻¹, 87% on O) 1.47 and 1.8. In our test, a finer set of wavevectors typically moved such a parameter by under 0.1, but by up to 0.4, and a frequency by up to 6%."]}}, "run_times": {"this_calculation": ["The learned potential PET-OMat, relaxation, and quasi-harmonic phonons in supercells (14-atom unit cell): 84 s on 4 vCPUs (AMD EPYC).", "r²SCAN+U single point, 16 runs (28 atoms, 72 k-points, spin-polarised): 84 s to 4.4 min each on 4 vCPUs (Intel Xeon), summing to 41 min.", "r²SCAN+U single point, 12 runs (28 atoms, 60 k-points, spin-polarised): 43 to 81 s each on 16 vCPUs, summing to 11 min.", "Together these used 5.8 vCPU-hours."]}}